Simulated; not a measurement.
{"formula": "RuSb2", "space_group": "Pnnm", "property": "relaxed structure and ground state", "method": {"name": "PBE+D3", "program": "dft", "in_general": "The crystal is relaxed with density functional theory in a plane-wave PAW code, using PBE+D3, with spin. That is PBE, a GGA functional, with the D3(BJ) correction for dispersion forces. DFT starts from a learned potential's guess (PET-MAD or PET-OMat) where that lies near the starting structure, and from the starting structure too where the guess goes far. A few collinear magnetic orders are tried wherever a moment survives, and the relaxation keeps the starting symmetry unless such an order lowers it. All this is at 0 K, for perfectly ordered crystals, without zero-point energy, spin–orbit coupling or a Hubbard U."}, "structure": {"cell": {"a": 5.967, "b": 6.679, "c": 3.176}, "sites": [["Ru", "2a", 0, 0, 0], ["Sb", "4g", 0.181, 0.3576, 0]], "relaxed_in": "PBE+D3", "starting_structure": "a measured one from the Crystallography Open Database", "before_relaxation": {"space_group": "Pnnm", "cell": {"a": 5.951, "b": 6.674, "c": 3.179}, "sites": [["Ru", "2a", 0, 0, 0], ["Sb", "4g", 0.1812, 0.359, 0]]}}, "values": {"volume_Å3_per_atom": 21.09, "density_g_per_cm3": 9.04, "formation_energy_eV_per_atom": -0.273, "band_gap_eV": 0.0, "magnetic_order": "none"}, "measured": ["Measured at an unlisted temperature: a = 5.951 Å, b = 6.674 Å and c = 3.179 Å (Acta Chemica Scandinavica A 31, 253, 1977; COD 9009915). The relaxed volume is 0.2% larger. In the measured cell, the relaxed fractional coordinates put every atom within 0.01 Å of its measured place."], "notes_on_the_results": {"notes": ["Relaxed RuSb₂: space group Pnnm, 6 atoms in the primitive cell, 21.09 Å³ per atom, 9.04 g/cm³", "Neighbours: Ru has 6 Sb (2 at 2.62 and 4 at 2.65 Å) and 2 Ru at 3.18 Å. Sb has 3 Ru (1 at 2.62 and 2 at 2.65 Å) and 3 Sb (1 at 2.88 and 2 at 3.18 Å).", "Formation energy: −0.273 eV per atom, from hcp Ru (space group P6_3/mmc) and rhombohedral Sb (space group R-3m).", "Magnetism: no moments. No lower state came from starting with parallel spins.", "Band gap (PBE+D3): none, or under 0.05 eV, as the valence and conduction bands touch or nearly do. They are at most 0.02 eV apart, and the search goes no further. The density of states at the Fermi level, averaged over about 0.1 eV, is 0.03 per eV per atom."]}, "run_times": {"this_calculation": ["PBE+D3 single point, 6 runs (6 atoms): from 4 s (270 k-points, light settings) to 12 s (270 k-points, spin-polarised, light settings) on 4 vCPUs, summing to 42 s.", "PBE+D3 relaxation (6 atoms, 160 k-points, 6 steps): 16 s on 4 vCPUs (AMD EPYC).", "PBE+D3 single point with band energies, 3 runs (6 atoms, 200 k-points): from 3 s (bands at 18 k-points) to 9 s (bands at 168 k-points) on 4 vCPUs (AMD EPYC), summing to 15 s.", "PBE+D3 single point with band energies (6 atoms, 200 k-points, bands at 923 k-points): 11 s on 16 vCPUs (AMD EPYC).", "s-dftd3, D3 dispersion energies at several volumes (6 atoms): 1 s on 4 vCPUs (Intel Xeon).", "Together these used 7.9 vCPU-minutes."]}}